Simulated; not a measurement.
{"material": "amorphous Sn₀.₉Hf₀.₁O₁.₂₂N₀.₅₂ on GaN", "family": "amorphous insulators on GaN and silicon carbide", "design": {"channel": "GaN", "host": "Sn", "guest": "Hf", "share": 0.1, "nitrogen": 0.3}, "what": "one cell of amorphous Sn₀.₉Hf₀.₁O₁.₂₂N₀.₅₂", "formula": "Hf4Sn37N22O49", "method": "Quenched from the melt with the learned potential PET-MAD, which also gave the vibrations, and relaxed with its cell in r²SCAN (our DFT code). The gap with vibrations is from one snapshot, so its difference from the gap at rest is noisy. A gap is at Γ. It passes over one filled level for every 20 anions, and up to as many empty ones that are spread over fewer than ten atoms. The optical permittivity is from r²SCAN in VASP.", "check_against_measurements": {"summary": "Barriers for holes were compared with 18 photoemission values from three groups, mostly of simple oxides on GaN. A change of insulator within one group's values was 0.63 eV off, against 1.03 eV for predicting no change, but among the metal oxides alone it was hardly better than predicting no change. Barriers for electrons failed the same check (1.6 eV off, no better than no change), and oxynitrides, the interface's own dipole and the other properties are unchecked.", "properties": {"barrier for holes": {"bar": "missed, with an error in a change of 0.63 eV, where 0.5 was allowed and predicting no change gives 1.03", "least_change_taken_as_resolved": "0.65 eV"}}, "failed": {"barrier for electrons": "an error in a change of 1.63 eV, against a bar of 0.50 and 1.60 for predicting no change"}}, "caveats": ["The hybrid's gaps of these glasses can miss those of real films by about 2 eV either way. Silica's is 9.9 eV against a measured 8.9 (Afanas'ev and Stesmans, 2000), and MgO's barriers on GaN are 2.3 eV for holes and 0.1 for electrons, against a measured 1.2 and 2.8 (Supardan and colleagues, 2019)."], "caution": "Some of these results are doubtful; see the notes after them.", "quench_ps": 15.0, "partly_crystallised": false, "density_g_cm3": 6.533, "optical_permittivity_zz": 5.509, "gap_ev": {"r2scan": 1.172, "hse06": 1.948, "dielectric_dependent_pbe0": 2.137, "dielectric_dependent_pbe0_with_vibrations": 2.183}, "cations": {"Hf": {"anions_around": 6.0, "median_bond_angstrom": 2.084}, "Sn": {"anions_around": 5.27, "median_bond_angstrom": 2.082}}, "largest_force_left_ev_angstrom": 0.033, "structure_from_learned_potential": {"lattice_angstrom": [[11.625, 0.0, 0.0], [0.0, 11.625, 0.0], [0.0, 0.0, 11.625]], "sites_fractional": [["O", 0.2065, 0.0467, 0.0534], ["Sn", 0.7864, 0.59, 0.954], ["Sn", 0.3858, 0.7442, 0.053], ["Hf", 0.9842, 0.4426, 0.3655], ["Sn", 0.4012, 0.704, 0.3732], ["O", 0.3078, 0.3073, 0.2421], ["O", 0.5669, 0.3424, 0.9318], ["N", 0.242, 0.1927, 0.5631], ["Sn", 0.2, 0.4721, 0.8458], ["N", 0.2099, 0.7603, 0.0965], ["O", 0.8341, 0.9338, 0.7239], ["Sn", 0.3089, 0.3008, 0.694], ["Sn", 0.7257, 0.3375, 0.8621], ["O", 0.9667, 0.0849, 0.6227], ["N", 0.355, 0.8591, 0.7103], ["O", 0.4873, 0.8306, 0.4534], ["O", 0.7133, 0.722, 0.3618], ["O", 0.4594, 0.1443, 0.081], ["O", 0.4555, 0.8907, 0.0158], ["Hf", 0.478, 0.5158, 0.9275], ["Sn", 0.6282, 0.8774, 0.3515], ["Sn", 0.5622, 0.1769, 0.5935], ["Hf", 0.0001, 0.4138, 0.0789], ["Sn", 0.3401, 0.2382, 0.4085], ["O", 0.2753, 0.2423, 0.0044], ["O", 0.1557, 0.3033, 0.8013], ["Sn", 0.8737, 0.7153, 0.4301], ["N", 0.9855, 0.8062, 0.0311], ["O", 0.5949, 0.3035, 0.2387], ["Sn", 0.0952, 0.6707, 0.9869], ["O", 0.3803, 0.4039, 0.4541], ["Sn", 0.5141, 0.8548, 0.6235], ["O", 0.8037, 0.8895, 0.2378], ["O", 0.6972, 0.488, 0.2684], ["N", 0.5285, 0.2242, 0.4281], ["O", 0.9555, 0.5691, 0.0167], ["Sn", 0.8068, 0.0238, 0.555], ["N", 0.0033, 0.0405, 0.9243], ["Sn", 0.7456, 0.7657, 0.7217], ["O", 0.0591, 0.0964, 0.3952], ["Sn", 0.5587, 0.4093, 0.3848], ["O", 0.9049, 0.8896, 0.4585], ["Sn", 0.9225, 0.9964, 0.3146], ["Sn", 0.7003, 0.034, 0.8168], ["O", 0.973, 0.4808, 0.6842], ["O", 0.3626, 0.3938, 0.8543], ["O", 0.7553, 0.1893, 0.1383], ["N", 0.7092, 0.1289, 0.6643], ["Sn", 0.1941, 0.9765, 0.3782], ["Sn", 0.8729, 0.1215, 0.0232], ["N", 0.4844, 0.5864, 0.1043], ["O", 0.8642, 0.7113, 0.6023], ["N", 0.9236, 0.3131, 0.4834], ["O", 0.7932, 0.1818, 0.8786], ["O", 0.4831, 0.2993, 0.6794], ["Sn", 0.737, 0.3629, 0.157], ["O", 0.4624, 0.0354, 0.6003], ["O", 0.6205, 0.8849, 0.7651], ["O", 0.2567, 0.4618, 0.6662], ["N", 0.576, 0.007, 0.2432], ["N", 0.7935, 0.094, 0.3921], ["O", 0.3707, 0.6459, 0.9102], ["N", 0.801, 0.4143, 0.0021], ["N", 0.7316, 0.4392, 0.7274], ["Sn", 0.6518, 0.1491, 0.3046], ["O", 0.0004, 0.6472, 0.3268], ["O", 0.5153, 0.7714, 0.2433], ["Sn", 0.5711, 0.0037, 0.0646], ["Sn", 0.8392, 0.4232, 0.5912], ["Sn", 0.1382, 0.166, 0.9152], ["N", 0.7432, 0.9777, 0.9932], ["O", 0.0657, 0.8225, 0.7095], ["N", 0.0755, 0.8976, 0.2691], ["O", 0.0097, 0.2563, 0.0095], ["O", 0.0957, 0.4362, 0.2244], ["O", 0.6093, 0.6998, 0.639], ["Sn", 0.2243, 0.7703, 0.6347], ["Sn", 0.8194, 0.8339, 0.0757], ["Sn", 0.9918, 0.6473, 0.7124], ["Sn", 0.0059, 0.9744, 0.7584], ["O", 0.2751, 0.8216, 0.3442], ["N", 0.4291, 0.4862, 0.1045], ["O", 0.2027, 0.9343, 0.5448], ["O", 0.5144, 0.5726, 0.351], ["N", 0.261, 0.5925, 0.3147], ["N", 0.1364, 0.6341, 0.8176], ["O", 0.6702, 0.9138, 0.5239], ["O", 0.6271, 0.5778, 0.8829], ["O", 0.1609, 0.0547, 0.7682], ["N", 0.8564, 0.6937, 0.8323], ["Sn", 0.2624, 0.4666, 0.1806], ["Sn", 0.055, 0.2085, 0.5278], ["Hf", 0.4398, 0.2236, 0.9223], ["Sn", 0.5694, 0.5099, 0.6682], ["N", 0.728, 0.6889, 0.0861], ["O", 0.3433, 0.6607, 0.5371], ["O", 0.35, 0.1548, 0.7904], ["O", 0.1196, 0.6496, 0.5665], ["N", 0.3102, 0.0894, 0.3171], ["O", 0.1333, 0.3992, 0.449], ["Sn", 0.146, 0.7288, 0.2679], ["Sn", 0.2413, 0.5219, 0.4993], ["N", 0.1678, 0.4902, 0.0229], ["O", 0.5601, 0.0948, 0.9009], ["Sn", 0.0821, 0.9364, 0.0884], ["Sn", 0.2996, 0.0272, 0.6678], ["Sn", 0.6289, 0.6377, 0.2221], ["Sn", 0.3038, 0.152, 0.1545], ["O", 0.6557, 0.4372, 0.5216], ["O", 0.898, 0.3782, 0.223], ["O", 0.8689, 0.5381, 0.4562], ["O", 0.9654, 0.0586, 0.1549]]}, "structure_after_r2scan": {"lattice_angstrom": [[11.678, 0.16, 0.056], [0.16, 11.689, 0.079], [0.056, 0.079, 11.545]], "sites_fractional": [["O", 0.2046, 0.0471, 0.0515], ["Sn", 0.7884, 0.5928, 0.9614], ["Sn", 0.38, 0.7338, 0.0418], ["Hf", 0.9897, 0.4511, 0.365], ["Sn", 0.4011, 0.7087, 0.3783], ["O", 0.3085, 0.3032, 0.2394], ["O", 0.5705, 0.3264, 0.9434], ["N", 0.24, 0.1942, 0.5604], ["Sn", 0.227, 0.4898, 0.853], ["N", 0.2074, 0.7615, 0.0901], ["O", 0.8354, 0.9346, 0.7268], ["Sn", 0.2999, 0.3001, 0.6928], ["Sn", 0.7257, 0.3486, 0.867], ["O", 0.9633, 0.0857, 0.6211], ["N", 0.3495, 0.8594, 0.7188], ["O", 0.4816, 0.8337, 0.4649], ["O", 0.7113, 0.7248, 0.3606], ["O", 0.4543, 0.1317, 0.0818], ["O", 0.4606, 0.8751, 0.0095], ["Hf", 0.4864, 0.496, 0.9524], ["Sn", 0.6191, 0.8765, 0.3608], ["Sn", 0.5591, 0.1767, 0.5908], ["Hf", 0.0071, 0.4159, 0.0791], ["Sn", 0.3423, 0.2356, 0.4061], ["O", 0.2748, 0.2398, 0.0035], ["O", 0.1613, 0.3143, 0.8059], ["Sn", 0.8714, 0.7207, 0.4247], ["N", 0.9855, 0.8157, 0.0182], ["O", 0.6012, 0.303, 0.2348], ["Sn", 0.0903, 0.6735, 0.9858], ["O", 0.3783, 0.4051, 0.442], ["Sn", 0.5102, 0.8528, 0.636], ["O", 0.8223, 0.8791, 0.2399], ["O", 0.6884, 0.4926, 0.2564], ["N", 0.526, 0.2195, 0.4225], ["O", 0.9544, 0.576, 0.0294], ["Sn", 0.8054, 0.0196, 0.5543], ["N", 0.0045, 0.0478, 0.9219], ["Sn", 0.745, 0.7671, 0.7191], ["O", 0.0591, 0.0948, 0.3931], ["Sn", 0.5484, 0.4121, 0.368], ["O", 0.9085, 0.8905, 0.4594], ["Sn", 0.9242, 0.9965, 0.3131], ["Sn", 0.7013, 0.0359, 0.8177], ["O", 0.9547, 0.4818, 0.6871], ["O", 0.3751, 0.3889, 0.8624], ["O", 0.7652, 0.1938, 0.1423], ["N", 0.7052, 0.1248, 0.6612], ["Sn", 0.1946, 0.9757, 0.3778], ["Sn", 0.8724, 0.1251, 0.0203], ["N", 0.4852, 0.5972, 0.1092], ["O", 0.8635, 0.715, 0.5991], ["N", 0.9281, 0.3162, 0.4775], ["O", 0.7874, 0.1862, 0.8781], ["O", 0.4739, 0.3072, 0.6641], ["Sn", 0.7454, 0.3651, 0.1582], ["O", 0.4627, 0.0342, 0.6055], ["O", 0.6223, 0.8861, 0.7699], ["O", 0.2685, 0.4676, 0.6688], ["N", 0.5881, 0.0026, 0.2402], ["N", 0.7944, 0.0944, 0.3913], ["O", 0.3642, 0.6167, 0.9062], ["N", 0.8125, 0.4155, 0.0021], ["N", 0.713, 0.4074, 0.7079], ["Sn", 0.6537, 0.1471, 0.3002], ["O", 0.0037, 0.6504, 0.327], ["O", 0.5124, 0.7808, 0.2521], ["Sn", 0.5669, 0.992, 0.062], ["Sn", 0.8341, 0.4226, 0.5829], ["Sn", 0.1371, 0.172, 0.9134], ["N", 0.7431, 0.9817, 0.995], ["O", 0.0622, 0.8272, 0.7127], ["N", 0.0793, 0.8993, 0.2669], ["O", 0.0114, 0.2588, 0.011], ["O", 0.1024, 0.4315, 0.2261], ["O", 0.6042, 0.6976, 0.6509], ["Sn", 0.2197, 0.771, 0.6451], ["Sn", 0.8217, 0.8371, 0.0744], ["Sn", 0.9894, 0.6443, 0.7095], ["Sn", 0.0051, 0.9796, 0.7594], ["O", 0.2764, 0.8234, 0.3412], ["N", 0.4387, 0.4841, 0.1282], ["O", 0.2052, 0.9345, 0.5463], ["O", 0.5181, 0.582, 0.3612], ["N", 0.2627, 0.5967, 0.317], ["N", 0.1344, 0.638, 0.8149], ["O", 0.673, 0.9074, 0.528], ["O", 0.6366, 0.5425, 0.8941], ["O", 0.1589, 0.063, 0.7645], ["N", 0.8523, 0.688, 0.8301], ["Sn", 0.2683, 0.4687, 0.184], ["Sn", 0.0529, 0.2044, 0.5259], ["Hf", 0.439, 0.2171, 0.923], ["Sn", 0.5645, 0.4935, 0.6495], ["N", 0.7208, 0.7011, 0.0812], ["O", 0.3399, 0.664, 0.5415], ["O", 0.3524, 0.1559, 0.7866], ["O", 0.1174, 0.6544, 0.5695], ["N", 0.31, 0.0866, 0.3179], ["O", 0.1318, 0.4133, 0.4581], ["Sn", 0.1495, 0.7315, 0.2669], ["Sn", 0.2419, 0.5287, 0.4998], ["N", 0.1699, 0.4953, 0.0253], ["O", 0.5538, 0.0847, 0.8982], ["Sn", 0.0824, 0.9375, 0.0847], ["Sn", 0.2988, 0.0276, 0.6676], ["Sn", 0.6224, 0.6465, 0.2189], ["Sn", 0.2987, 0.1489, 0.1548], ["O", 0.6506, 0.4299, 0.5026], ["O", 0.9023, 0.3885, 0.2237], ["O", 0.8648, 0.5427, 0.452], ["O", 0.9646, 0.0582, 0.152]]}, "notes_on_the_results": {"known_limit": "Against 12 measured cases on GaN and SiC, ten of this method's conduction edges were within about 0.8 eV, as often high as low. MgO's was about 3 eV too low, and that of an oxide of Al and Ti 1.5 eV too high. So a change in the barrier for electrons between insulators was no better than predicting none. "}, "run_times": ["r²SCAN and HSE06 on the channel's crystal in our DFT code (4 atoms): 11 s on 16 vCPUs (Intel Xeon).", "melt, quench and vibrations of the glass with PET-MAD, 6 runs (112 atoms): 2,591 to 2,926 s each on 4 vCPUs (AMD EPYC).", "r²SCAN relaxation of the glass in our DFT code, 6 runs (112 atoms): 140 to 654 s each on 16 vCPUs (AMD EPYC, Intel Xeon).", "levels of the glass in our DFT code, once with HSE06 and twice with dielectric-dependent PBE0, 5 runs (112 atoms): 381 to 610 s each on 16 vCPUs (AMD EPYC, Intel Xeon).", "melt and quench of the insulator on the channel with PET-MAD, 10 runs (291 atoms): 1,044 to 2,365 s each on 16 vCPUs (AMD EPYC).", "r²SCAN relaxation of the stack in our DFT code, 10 runs (381 atoms): 440 to 945 s each on 16 vCPUs (AMD EPYC, Intel Xeon)."]}